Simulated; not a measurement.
{"formula": "Li3Pb2PaSe6", "space_group": "C2/m", "property": "effective masses", "method": {"name": "r²SCAN+rVV10 without spin–orbit coupling or phonons, as the bare bands' conductivity masses, averaged over each edge's carriers at 300 K", "program": "The DFT code and BoltzTraP2 26.3.1"}, "notes": ["A carrier's mass is the harmonic mean over directions.", "The distance to the next band is the least at one k-point, among the states within 0.1 eV of the edge.", "A density-of-states mass gives the effective density of states at 300 K, and can lie under the conductivity mass where a band isn't parabolic.", "Values are capped at 50 mₑ. A heavier mass is only rough, and the interpolation's noise can make it far too light.", "In reality an actinide's 5f bands are much changed by spin–orbit coupling and by correlation, which are left out, so the figures for any edge that is made of them are only a rough guide.", "Coordinates of k are in the reciprocal axes of the conventional cell.", "The remaining notes are on the crystal's structure and ground state.", "Few compounds of Pa have been made, so a missing competing phase is likelier than usual.", "Without spin–orbit coupling, the gap in r²SCAN+rVV10 of a compound of Pb, Bi or Po can be far wider than the real one, as it is in PbTe and Bi₂Te₃.", "With spin–orbit coupling a gap in r²SCAN+rVV10 is usually too narrow, so it needn't be nearer the real one than the gap without."], "caution": "Some of these results are doubtful; see the notes after them.", "values": {"electron_mass_mₑ": "over 50", "electron_masses_by_direction_mₑ": {"along b": "over 50", "at 10° from a": "over 50", "at 10° from the normal to the ab plane": "over 50"}, "electron_density_of_states_mass_mₑ": 22, "effective_density_of_conduction_states_at_300_K_per_cm3": 2.6e+21, "conduction_bottom_at": "zone-boundary point k = (0, 1, 0.5)", "distance_to_the_next_conduction_band_eV": 0.12, "hole_mass_mₑ": 0.48, "hole_masses_by_direction_mₑ": {"at 9° from a": 0.23, "along b": 0.78, "at 9° from the normal to the ab plane": 1.3}, "hole_density_of_states_mass_mₑ": 0.61, "effective_density_of_valence_states_at_300_K_per_cm3": 1.2e+19, "valence_top_at": "zone-boundary point k = (0, 1, 0)", "distance_to_the_next_valence_band_eV": 0.61}, "structure": {"cell": {"a": 7.272, "b": 12.708, "c": 6.823, "beta": 110.58}, "sites": [["Li", "2a", 0, 0, 0], ["Li", "4g", 0, 0.3437, 0], ["Pb", "4h", 0, 0.1691, 0.5], ["Pa", "2d", 0, 0.5, 0.5], ["Se", "4i", 0.2729, 0, 0.752], ["Se", "8j", 0.2395, 0.3471, 0.7632]], "relaxed_in": "r²SCAN+rVV10", "starting_structure": "a calculated one from the Alexandria database"}, "ground_state": {"method": "r²SCAN+rVV10", "program": "dft", "energy_above_hull_meV_per_atom": 11, "magnetic_order": "none"}, "notes_on_the_results": {"notes": ["Electrons, whose edge lies at the zone-boundary point k = (0, 1, 0.5): 61 mₑ along b, 73 at 10° from a and 240 at 10° from the normal to the ab plane, with a harmonic mean of 87. Their density-of-states mass, with all bands and valleys, is 21.9 mₑ. At the edge's own wavevector, the next band lies 0.16 eV higher. Among the states within 0.1 eV of the edge, that vertical distance falls to about 0.12 eV."], "on_the_method": {"known_error": "We have no test on bands as narrow as its electrons', whose masses depend strongly on the functional, and whose real carriers often hop as small polarons."}}, "run_times": {"this_property": ["r²SCAN+rVV10 single point with band energies, 6 runs (12 atoms, 36 k-points): from 13 s (bands at 64 k-points) to 26 s (bands at 320 k-points) on 16 vCPUs, summing to 1.9 min.", "BoltzTraP2, band interpolation and Boltzmann transport (12 atoms, 7 bands, 725 irreducible k-points): 34 s on 4 vCPUs (AMD EPYC).", "Together these used 33 vCPU-minutes."]}}